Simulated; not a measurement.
{"title": "On fluorinated α-Al₂O₃(0001), with 15.3 F per nm², one Al atom takes 2 dmae in exchange for the surface's halide", "sort": "ligand exchange", "process": "A model of a step in thermal atomic layer etching. Materials and reagents are varied systematically, so this pair needn't be a known or workable etch.", "surface": "fluorinated α-Al₂O₃(0001), with 15.3 F per nm². The reacting atom is one of the top Al atoms, chosen for its bonds to F. It starts with 3 O and 3 F as neighbours, of which no F is terminal.", "notation": "Each energy is that of its equation's right side less the left, so it's negative where energy is released. What isn't in square brackets is a gas. dmae is 2-dimethylaminoethoxide.", "series": [{"series": "On fluorides and fluorinated surfaces, a metal atom takes 2 dmae in exchange for the surface's halide", "what_changes": "the surface", "here": "fluorinated α-Al₂O₃(0001), with 15.3 F per nm²"}, {"series": "On fluorinated α-Al₂O₃(0001), with 15.3 F per nm², one Al atom takes 2 of an anionic ligand in exchange for the surface's halide", "what_changes": "the ligand", "here": "dmae"}, {"series": "On fluorinated α-Al₂O₃(0001), with 15.3 F per nm², one Al atom takes one dmae after another", "what_changes": "their number", "here": 2}], "method": {"slab": "The slab was cut from the bulk crystal, with 4 Al–O₃–Al layers, of which the lowest is held. Each outer Al and its three O were replaced by three F. Its back has the same ending, which is held too. For this record DFT relaxed all but the 28 held atoms of the slab's 126 (Al₄₂O₄₂F₄₂), in a periodic cell of 12.58 by 12.58 Å at 120° (1.37 nm²) that is 25 Å high.", "dft": "Plane-wave PAW DFT in our DFT code, with a cutoff of 570 eV (around which the plane waves fade out), the Γ point alone, Gaussian smearing of 0.02 eV and a dipole correction. Each gas is one molecule in a box, at the same cutoff. Structures were converged on r²SCAN+rVV10's own forces, to 0.03 eV/Å unless a doubt says otherwise, by our optimiser, in which a learned potential only chooses the next point. Each energy is then a single point with a search for lower electronic states, magnetic ones included. The values in HSE06-D3(BJ), rev-vdW-DF2, RPBE and ωB97M-V are such single points on r²SCAN+rVV10's structures, and not those methods' own minima or saddles. RPBE has no dispersion term, so can put a state that dispersion binds, as it does a large adsorbed molecule, far too high.", "search": "Each changed surface was searched with the potential PET-MAD-S 1.6, learned from r²SCAN without spin, with D3(BJ) added, in 144 to 480 relaxations from random starts, short hot dynamics, ligands placed anew and hops of anions. Only forms in which every ligand is whole and bonded to the reacting atom, and no other metal atom has moved by over 1.6 Å, were counted. Those counts include a deeper search, from new starts and with more moves of anions, for the surface with 2 dmae on its Al atom and 2 F fewer and the surface without its Al atom and 3 F. The vacancy was also searched without the limit on moves, which gained 0.1 eV at most. Molecules' shapes and spins were searched with the learned potential OrbMol-v2. DFT relaxed the lowest one or few of each, and its own lowest is given. A lower form may exist."}, "known_errors": ["This sort missed our check against the temperatures at which chlorosilanes and TiCl₄ begin to etch fluoride powders, which tests only an order. Over 17 cases, the energy of an atom's whole removal from one flat face in r²SCAN+rVV10 put 28 of 38 like pairs (74%) in the measured order, where the mark was 75% and chance gives 50%. Those cases rest on seven slabs, and no other ligand or sort of surface was tested.", "A search with twice the effort and another seed led DFT to a form of one of the changed surfaces over 0.1 eV lower in 11 of 46 repeated cases (by up to 1.33 eV). Those repeats were made without any deeper search. On halides, slabs with 1.5 to 2.1 times the atoms changed 12 cases' energies by 0.076 eV on average (2.1% of their mean size), and by at most 0.22. VASP, on the same structures and where it found the same total moments, changed 26 cases' energies by 0.035 eV on average (1.3% of their mean size), and by at most 0.18. A finer k-mesh changed 24 cases' energies by 0.007 eV on average (0.2% of their mean size), and by at most 0.08.", "With two or more ligands on the atom, one search alone can miss a far lower form. ", "Molecules and crystals passed our check of the changes between like cases, against measured or tabulated enthalpies, which include the vibrations that these energies lack. r²SCAN+rVV10's mean errors, with their shares of the enthalpies' mean size, were 0.17 eV (5%) for 19 sublimations of halides, 0.10 eV (9%) for 13 gaseous dimers and adducts, 0.31 eV (33%) for 9 gas reactions that each exchange two to four F for Cl (half of it from InF₃ alone) and 0.33 eV (35%) for 4 reactions that form gaseous acetylacetonates. In the first two groups its values mostly lie above the enthalpies. On r²SCAN+rVV10's structures the four shares were 4, 8, 50 and 52% in HSE06-D3(BJ); 11, 10, 39 and 46% in rev-vdW-DF2; 43, 42, 41 and 53% in RPBE; 4, 5, 35 and 24% in ωB97M-V.", "Energies are electronic ones, extrapolated to no smearing, with no zero-point, thermal or entropy terms and no spin–orbit coupling. They hold for this slab and coverage, and the slab's size wasn't varied for this case.", "These are differences between minima. No barrier was calculated, nor any decomposition of the ligands, and each gas is the one written molecule, though some would condense or form larger ones."], "doubts": ["Its metal atoms are sixfold, under a closed layer of bridging F, so it's probably far less reactive than a rough fluorinated surface."], "values": [{"quantity": "energy to take up the last ligand from its acid", "definition": "[the surface with 1 dmae on its Al atom and 1 F fewer] + Hdmae → [the surface with 2 dmae on its Al atom and 2 F fewer] + HF", "eV": {"r²SCAN+rVV10": 0.53, "HSE06-D3(BJ)": 0.41, "rev-vdW-DF2": 0.52, "RPBE": 1.43, "ωB97M-V": 0.37}, "agreement": "The 4 methods with dispersion agree on the sign, and span 0.16 eV, or 30% of r²SCAN+rVV10's value. RPBE, without dispersion, has the same sign as r²SCAN+rVV10."}, {"quantity": "energy for the atom to leave with its ligands", "definition": "[the surface with 2 dmae on its Al atom and 2 F fewer] → [the surface without its Al atom and 3 F] + AlF(dmae)₂", "eV": {"r²SCAN+rVV10": 3.15, "HSE06-D3(BJ)": 3.23, "rev-vdW-DF2": 2.53, "RPBE": -0.04, "ωB97M-V": 3.26}, "agreement": "The 4 methods with dispersion agree on the sign, and span 0.73 eV, or 23% of r²SCAN+rVV10's value. RPBE, without dispersion, has the opposite sign to r²SCAN+rVV10."}, {"quantity": "energy for the atom to leave as its plain halide", "definition": "[the starting surface] → [the surface without its Al atom and 3 F] + AlF₃", "eV": {"r²SCAN+rVV10": 4.86, "HSE06-D3(BJ)": 4.6, "rev-vdW-DF2": 4.01, "RPBE": 2.45, "ωB97M-V": 4.67}, "agreement": "The 4 methods with dispersion agree on the sign, and span 0.85 eV, or 17% of r²SCAN+rVV10's value. RPBE, without dispersion, has the same sign as r²SCAN+rVV10."}, {"quantity": "energy of the whole removal from this site", "definition": "[the starting surface] + 2 Hdmae → [the surface without its Al atom and 3 F] + AlF(dmae)₂ + 2 HF", "eV": {"r²SCAN+rVV10": 3.77, "HSE06-D3(BJ)": 3.61, "rev-vdW-DF2": 3.14, "RPBE": 2.29, "ωB97M-V": 3.58}, "agreement": "The 4 methods with dispersion agree on the sign, and span 0.63 eV, or 17% of r²SCAN+rVV10's value. RPBE, without dispersion, has the same sign as r²SCAN+rVV10."}], "notes": ["In the search for the surface with 2 dmae on its Al atom and 2 F fewer, the learned potential met a form 0.29 eV below its own lowest, in which a ligand was no longer bonded to the reacting atom, and which DFT didn't calculate. That form was passed over, so the state may be metastable."], "states": {"about": "All of these are r²SCAN+rVV10's, unless a key names another method. An atom's number is its place in the cell, and a bonded neighbour is any atom within about 1.3 times the sum of the covalent radii. A slab's gap and edges are those of the whole thin slab at its k-points, surface states and underside included, so they aren't the material's own. Where a molecule has no bound empty level, its LUMO is a state of its box. The dipole is the whole cell's, and is positive where its positive end is on top. Numbers differ from state to state. Positions are those of the reacting atom, its ligands and their bonded neighbours, or of the atoms around a vacancy, with the vacuum along +z.", "each": [{"state": "the starting surface", "formula": "Al₄₂O₄₂F₄₂", "bonded_neighbours_Å": {"Al104": "F113 1.76, F116 1.76, F120 1.76, O79 1.92, O74 1.92, O73 1.92"}, "bonds_that_tie_it_to_the_surface_Å": {"Al104": [1.76, 1.76, 1.76, 1.92, 1.92, 1.92]}, "bader_charges_e": {"Al104": 2.62}, "gap_eV": {"r²SCAN+rVV10": 7.71, "HSE06-D3(BJ)": 8.7}, "band_edges_from_the_vacuum_eV": {"r²SCAN+rVV10": {"highest_filled": -9.32, "lowest_empty": -1.61}, "HSE06-D3(BJ)": {"highest_filled": -10.19, "lowest_empty": -1.5}}, "dipole_e_Å": -0.04, "positions_Å": "O73 1.11 0.96 10.24; O74 0.28 -1.44 10.24; O79 -1.39 0.48 10.24; Al104 0.00 0.00 11.48; F113 1.52 -0.31 12.31; F116 -1.03 -1.15 12.31; F120 -0.49 1.47 12.31"}, {"state": "the surface with 1 dmae on its Al atom and 1 F fewer", "formula": "Al₄₂C₄H₁₀NO₄₃F₄₁", "other_starts_relaxed_by_dft_lie_higher_by_eV": [0.09, 0.18], "bonded_neighbours_Å": {"Al104": "F119 1.76, F113 1.77, O126 1.78, O74 1.95, O73 1.96, O79 1.97"}, "bonds_that_tie_it_to_the_surface_Å": {"Al104": [1.76, 1.77, 1.95, 1.96, 1.97]}, "ligands'_bonds_to_metal_atoms_Å": ["dmae: O126–Al96 1.86, O126–Al104 1.78"], "rise_from_its_starting_place_Å": 0.07, "bader_charges_e": {"Al104": 2.62, "O126": -1.46, "N129": -1.04, "sum over the ligands": -0.81}, "gap_eV": {"r²SCAN+rVV10": 4.35, "HSE06-D3(BJ)": 5.18}, "dipole_e_Å": 0.43}, {"state": "the surface with 2 dmae on its Al atom and 2 F fewer", "formula": "Al₄₂C₈H₂₀N₂O₄₄F₄₀", "other_starts_relaxed_by_dft_lie_higher_by_eV": [0.07, 0.16], "bonded_neighbours_Å": {"Al104": "F114 1.78, O141 1.79, O125 1.80, O73 1.93, O79 1.95, O74 1.97"}, "bonds_that_tie_it_to_the_surface_Å": {"Al104": [1.78, 1.93, 1.95, 1.97]}, "ligands'_bonds_to_metal_atoms_Å": ["dmae: O125–Al95 1.87, O125–Al104 1.80", "dmae: O141–Al92 1.85, O141–Al104 1.79"], "rise_from_its_starting_place_Å": 0.07, "bader_charges_e": {"Al104": 2.6, "O125": -1.45, "N128": -1.02, "O141": -1.46, "N144": -1.03, "sum over the ligands": -1.64}, "gap_eV": {"r²SCAN+rVV10": 4.35, "HSE06-D3(BJ)": 5.05}, "band_edges_from_the_vacuum_eV": {"r²SCAN+rVV10": {"highest_filled": -5.01, "lowest_empty": -0.66}, "HSE06-D3(BJ)": {"highest_filled": -5.7, "lowest_empty": -0.65}}, "dipole_e_Å": 0.72, "positions_Å": "O73 1.12 0.95 10.27; O74 0.28 -1.45 10.25; O79 -1.38 0.49 10.27; Al92 -1.80 2.07 11.21; Al95 2.69 0.51 11.20; Al104 0.02 0.01 11.54; F114 -1.04 -1.19 12.32; O125 1.56 -0.35 12.41; C126 1.62 -0.91 13.75; C127 2.73 -0.36 14.64; N128 3.96 -1.13 14.60; C129 5.08 -0.35 15.10; C130 3.84 -2.38 15.33; H131 1.73 -1.98 13.65; H132 0.65 -0.72 14.21; H133 2.33 -0.32 15.67; H134 2.95 0.67 14.36; H135 6.00 -0.94 15.03; H136 5.21 0.55 14.50; H137 4.95 -0.05 16.16; H138 4.76 -2.96 15.20; H139 3.67 -2.22 16.41; H140 3.02 -2.98 14.94; O141 -0.52 1.48 12.41; C142 -0.26 1.84 13.78; C143 -1.26 1.24 14.76; N144 -2.49 2.01 14.87; C145 -3.58 1.21 15.38; C146 -2.32 3.22 15.65; H147 0.75 1.50 14.02; H148 -0.25 2.92 13.86; H149 -0.75 1.14 15.75; H150 -1.52 0.23 14.43; H151 -3.42 0.85 16.41; H152 -3.73 0.34 14.74; H153 -4.50 1.80 15.37; H154 -3.25 3.79 15.64; H155 -2.05 3.01 16.71; H156 -1.54 3.85 15.22"}, {"state": "Hdmae", "formula": "C₄H₁₁NO", "bonded_neighbours_Å": {"H1": "O2 0.97"}, "bader_charges_e": {"H1": 0.57, "O2": -1.14, "N5": -1.05}}, {"state": "HF", "formula": "HF", "bonded_neighbours_Å": {"H1": "F2 0.92"}, "bader_charges_e": {"H1": 0.72, "F2": -0.72}}, {"state": "the surface without its Al atom and 3 F", "formula": "Al₄₁O₄₂F₃₉", "bonded_neighbours_Å": {"O74": "Al96 1.75, Al70 1.79, Al62 1.88", "O79": "Al92 1.75, Al69 1.79, Al62 1.88", "O73": "Al95 1.75, Al67 1.79, Al62 1.88", "Al96": "O74 1.75, O78 1.82, O83 1.86, F112 1.85, F118 1.86", "Al92": "O79 1.75, O76 1.82, O82 1.86, F106 1.85, F116 1.86", "Al95": "O73 1.75, O81 1.82, O88 1.86, F115 1.85, F111 1.86", "F116": "Al103 1.78, Al92 1.86", "F111": "Al99 1.78, Al95 1.86"}, "gap_eV": {"r²SCAN+rVV10": 6.72, "HSE06-D3(BJ)": 7.78}, "dipole_e_Å": 0.28, "positions_Å": "O73 7.45 11.89 10.23; O74 6.58 9.39 10.23; O79 4.84 11.39 10.23; Al92 4.46 12.93 10.98; Al95 8.96 11.46 10.98; Al96 5.44 8.29 10.98; F111 8.82 12.80 12.26; F116 3.37 12.13 12.26"}, {"state": "AlF(dmae)₂", "formula": "AlC₈H₂₀N₂O₂F", "bonded_neighbours_Å": {"Al1": "F2 1.70, O19 1.76, O3 1.76, N6 2.09, N22 2.09"}, "bader_charges_e": {"Al1": 2.57, "F2": -0.9, "O3": -1.38, "N6": -1.16, "O19": -1.38, "N22": -1.16}, "homo_lumo_gap_eV": {"r²SCAN+rVV10": 5.45, "HSE06-D3(BJ)": 5.98}, "positions_Å": "Al1 8.66 9.01 9.97; F2 10.30 9.07 9.57; O3 8.09 7.49 10.65; C4 8.35 7.24 12.00; C5 9.34 8.27 12.53; N6 8.98 9.58 11.95; C7 7.75 10.10 12.57; C8 10.07 10.56 12.12; H9 8.77 6.23 12.14; H10 7.42 7.27 12.59; H11 10.34 8.03 12.16; H12 9.37 8.31 13.63; H13 6.93 9.41 12.40; H14 7.50 11.05 12.09; H15 7.89 10.24 13.65; H16 10.25 10.76 13.18; H17 10.97 10.17 11.65; H18 9.78 11.49 11.62; O19 7.75 10.49 9.66; C20 7.34 10.74 8.35; C21 8.04 9.76 7.40; N22 8.06 8.44 8.06; C23 6.71 7.84 8.08; C24 9.00 7.52 7.40; H25 7.59 11.77 8.04; H26 6.25 10.65 8.26; H27 9.08 10.06 7.27; H28 7.55 9.71 6.42; H29 6.03 8.49 8.62; H30 6.77 6.89 8.61; H31 6.34 7.69 7.06; H32 8.68 7.32 6.37; H33 9.99 7.97 7.40; H34 9.03 6.59 7.96"}, {"state": "AlF₃", "formula": "AlF₃", "bonded_neighbours_Å": {"Al1": "F4 1.63, F3 1.63, F2 1.63"}, "bader_charges_e": {"Al1": 2.6, "F4": -0.87}}]}, "run_times": ["r²SCAN+rVV10 relaxation in our DFT code, with the learned potential PET-MAD choosing the steps, 9 runs (122 to 156 atoms): 31 to 131 s each on 16 vCPUs (AMD EPYC, Intel Xeon).", "r²SCAN+rVV10 single point in our DFT code, with a search for lower electronic states, 9 runs (122 to 156 atoms): 44 to 267 s each on 16 vCPUs (AMD EPYC, Intel Xeon, Intel Xeon 6975P-C).", "search for low forms with the learned potential PET-MAD and D3(BJ), 7 runs (122 to 156 atoms): 1,136 to 4,270 s each on 16 vCPUs (AMD EPYC, Intel Xeon).", "search for low forms with the learned potential PET-MAD and D3(BJ) (126 atoms): 1,660 s on 32 vCPUs (Intel Xeon).", "rev-vdW-DF2 single point in our DFT code, with a search for lower electronic states, 5 runs (122 to 156 atoms): 33 to 155 s each on 16 vCPUs (AMD EPYC, Intel Xeon, Intel Xeon 6975P-C).", "RPBE single point in our DFT code, with a search for lower electronic states, 5 runs (122 to 156 atoms): 27 to 78 s each on 16 vCPUs (AMD EPYC, Intel Xeon, Intel Xeon 6975P-C).", "HSE06-D3(BJ) single point in our DFT code, with a search for lower electronic states, 3 runs (122 to 126 atoms): 11 to 13 s each on one H200.", "ωB97M-V single point in our DFT code, with a search for lower electronic states, 3 runs (122 to 126 atoms): 25 to 26 s each on one H200.", "HSE06-D3(BJ) single point in our DFT code, with a search for lower electronic states, 2 runs (141 to 156 atoms): 16 to 23 s each on one H100.", "ωB97M-V single point in our DFT code, with a search for lower electronic states, 2 runs (141 to 156 atoms): 28 to 34 s each on one H100.", "search for a molecule's low forms with the learned potential OrbMol-v2, 4 runs (2 to 34 atoms): 16 to 95 s each on 8 vCPUs (AMD EPYC, Intel Xeon).", "r²SCAN+rVV10 relaxation of a molecule in our DFT code, with the learned potential OrbMol-v2 choosing the steps, 4 runs (2 to 34 atoms): 12 to 84 s each on 16 vCPUs (AMD EPYC).", "r²SCAN+rVV10 single point of a molecule in our DFT code, with a search for lower electronic states, 3 runs (2 to 17 atoms): 29 to 51 s each on 8 vCPUs (AMD EPYC).", "rev-vdW-DF2 single point of a molecule in our DFT code, with a search for lower electronic states, 3 runs (2 to 17 atoms): 18 to 31 s each on 8 vCPUs (AMD EPYC).", "RPBE single point of a molecule in our DFT code, with a search for lower electronic states, 3 runs (2 to 17 atoms): 9 to 18 s each on 8 vCPUs (AMD EPYC).", "HSE06-D3(BJ) single point of a molecule in our DFT code, with a search for lower electronic states (17 atoms): 17 s on one H200.", "ωB97M-V single point of a molecule in our DFT code, with a search for lower electronic states (17 atoms): 19 s on one H200.", "HSE06-D3(BJ) single point of a molecule in our DFT code, with a search for lower electronic states, 2 runs (2 to 4 atoms): 19 to 20 s each on 8 vCPUs (AMD EPYC).", "ωB97M-V single point of a molecule in our DFT code, with a search for lower electronic states, 2 runs (2 to 4 atoms): 63 to 66 s each on 8 vCPUs (AMD EPYC).", "r²SCAN+rVV10 single point of a molecule in our DFT code, with a search for lower electronic states (34 atoms): 84 s on 16 vCPUs (AMD EPYC).", "rev-vdW-DF2 single point of a molecule in our DFT code, with a search for lower electronic states (34 atoms): 72 s on 16 vCPUs (AMD EPYC).", "RPBE single point of a molecule in our DFT code, with a search for lower electronic states (34 atoms): 18 s on 16 vCPUs (AMD EPYC).", "HSE06-D3(BJ) single point of a molecule in our DFT code, with a search for lower electronic states (34 atoms): 14 s on one H100.", "ωB97M-V single point of a molecule in our DFT code, with a search for lower electronic states (34 atoms): 21 s on one H100."]}